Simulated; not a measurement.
{"formula": "GdAg2Zn3", "space_group": "P6/mmm", "property": "relaxed structure and formation energy", "method": {"name": "r²SCAN", "program": "dft", "known_error": "On alloys and other crystals with few anions or none in our tests, it missed measured formation enthalpies by 0.05 eV per atom and volumes by 1.5% on average. Its competing phases and elements may have used any of our builds. Put on one zero, their energies agreed within 0.13 meV per atom in nine of ten, but about one magnetic run in fifty ended in another state."}, "notes": ["A learned potential took the relaxation's first steps, and DFT finished it. No distortion of lower symmetry was looked for, except any that an order of spins or orbitals brings, so the crystal may be unstable against one.", "The hull is built from a list of measured and predicted phases of these elements, in the same method. Most of those were relaxed by a learned potential and then loosely by DFT, which in a few left the potential's cell as it was.", "In our tests the cohesive energies of 22 transition metals missed by 0.4 eV per atom on average, and a compound carries its elements' errors in proportion.", "The states at the Fermi level are averaged over about 0.1 eV.", "The formation energy is relative to ferromagnetic hcp Gd, fcc Ag and hcp Zn.", "Our list of phases has no other structure of this formula, so none was compared.", "r²SCAN can choose the wrong magnetic order in a metal."], "caution": "Some of these results are doubtful; see the notes after them.", "values": {"formation_energy_eV_per_atom": -0.261, "energy_above_hull_meV_per_atom": 9, "cohesive_energy_eV_per_atom": 2.62, "band_gap_eV": 0.0, "states_at_fermi_level_per_eV_per_atom": 0.44, "unenhanced_sommerfeld_coefficient_mJ_per_K2_per_mol_of_atoms": 1.04, "density_g_per_cm3": 8.69, "volume_Å3_per_atom": 18.12, "magnetic_order": "antiferromagnetic", "kind_of_order_is_decided_in_this_method": false, "net_moment_μB_per_formula_unit": 0.0, "dimensions_of_bonding": 3, "is_polar": false, "nearest_neighbours_Å": {"Zn–Zn": 2.66, "Ag–Zn": 2.7, "Gd–Ag": 3.07}, "neighbours": {"Gd": "6 Ag at 3.07 Å and 12 Zn at 3.46 Å", "Ag": "6 Zn at 2.70 Å, 3 Gd at 3.07 Å and 3 Ag at 3.07 Å", "Zn": "4 Zn at 2.66 Å, 4 Ag at 2.70 Å and 4 Gd at 3.46 Å [icosahedron]"}, "lowest_mixture_of_other_formulas": [{"formula": "Gd2Ag4Zn3", "space_group": "Fmmm", "share_of_atoms": 0.562, "formation_energy_eV_per_atom": -0.297, "structure_is_by_analogy": true}, {"formula": "Gd2Ag2Zn15", "space_group": "R-3m", "share_of_atoms": 0.396, "formation_energy_eV_per_atom": -0.262, "structure_is_by_analogy": true}, {"formula": "Ag", "share_of_atoms": 0.042}], "energy_above_that_mixture_meV_per_atom": 9}, "structure": {"cell": {"a": 5.319, "c": 4.438}, "sites": [["Gd", "1a", 0, 0, 0], ["Ag", "2c", "1/3", "2/3", 0], ["Zn", "3g", 0.5, 0, 0.5]], "relaxed_in": "r²SCAN", "before_relaxation": {"source": "a calculated one from the Alexandria database", "space_group": "P6/mmm", "cell": {"a": 5.367, "c": 4.502}, "sites": [["Gd", "1a", 0, 0, 0], ["Ag", "2c", "1/3", "2/3", 0], ["Zn", "3g", 0.5, 0, 0.5]]}}, "notes_on_the_results": {"notes": ["The relaxed crystal is itself among the listed phases, one from Alexandria.", "The magnetic order is undecided, since the lowest states are too close to rank with confidence."]}, "run_times": {"relaxation_and_ground_state": ["The learned potential PET-OMat, first guess at the structure, which DFT may not use (6 atoms): 9 s on 4 vCPUs (AMD EPYC).", "r²SCAN single point, 6 runs (spin-polarised): from 9 s (6 atoms, 392 k-points, light settings) to 37 s (6 atoms, 1,200 k-points) on 4 vCPUs (Intel Xeon), summing to 1.9 min.", "r²SCAN single point, 3 runs (12 atoms, spin-polarised): from 15 s (600 k-points) to 17 s (192 k-points, light settings) on 16 vCPUs (Intel Xeon), summing to 48 s.", "r²SCAN relaxation, 4 runs (spin-polarised): from 6 s (6 atoms, 441 k-points, 5 steps) to 20 s (12 atoms, 600 k-points, 4 steps) on 16 vCPUs, summing to 57 s.", "r²SCAN single point (12 atoms, 600 k-points, spin-polarised): 86 s on 16 vCPUs (Intel Xeon).", "r²SCAN relaxation (12 atoms, 600 k-points, spin-polarised, 3 steps): 3.0 min on 16 vCPUs (Intel Xeon).", "r²SCAN single point with band energies (12 atoms, 600 k-points, bands at 112 k-points, spin-polarised): 31 s on 16 vCPUs (Intel Xeon).", "Together these used 1.9 vCPU-hours."]}}